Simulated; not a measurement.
{"formula": "KFe4HC13O13", "space_group": "Cc", "property": "band gap", "method": {"name": "HSE06, without phonons or spin–orbit coupling, but for the values that name the coupling", "program": "dft", "known_error": "In our tests on eight compounds of Cr, Fe, Co or Ni without moments, HSE06's gap was always wider than the measured one, by 0.5 to 2.3 eV, about as much as it lay above plain r²SCAN's."}, "notes": ["If this gap lies between the filled and the empty d levels of Fe, HSE06 may overstate it, since in pyrite it sets such levels over 1 eV farther apart than GW does (Zhang and Jiang, 2021, Front. Chem. 9, 747972).", "Coordinates of k are in the reciprocal axes of the conventional cell."], "caution": "The crystal's structure or ground state is in some doubt; see the notes after the results.", "structure": {"cell": {"a": 9.152, "b": 13.487, "c": 14.318, "beta": 91.8}, "sites": [["K", "4a", -0.0028, 0.0515, -0.0031], ["Fe", "4a", 0.0164, 0.3746, 0.1344], ["Fe", "4a", 0.1891, 0.2483, 0.2249], ["Fe", "4a", 0.2733, 0.2169, 0.6767], ["Fe", "4a", 0.4643, 0.1743, 0.8056], ["H", "4a", 0.492, 0.0754, 0.7372], ["C", "4a", 0.0415, 0.4136, 0.3832], ["C", "4a", 0.0566, 0.3139, 0.0302], ["C", "4a", 0.1315, 0.1271, 0.6644], ["C", "4a", 0.1621, 0.4576, 0.1255], ["C", "4a", 0.1754, 0.311, 0.7317], ["C", "4a", 0.2596, 0.1625, 0.3086], ["C", "4a", 0.2577, 0.2679, 0.566], ["C", "4a", 0.2792, 0.3471, 0.28], ["C", "4a", 0.2853, 0.1339, 0.8265], ["C", "4a", 0.3175, 0.2283, 0.1371], ["C", "4a", 0.3786, 0.046, 0.59], ["C", "4a", 0.4638, 0.2634, 0.6906], ["C", "4a", 0.4735, 0.2784, 0.8785], ["O", "4a", 0.0317, 0.1576, 0.1746], ["O", "4a", 0.0356, 0.0735, 0.6502], ["O", "4a", 0.0828, 0.2723, 0.9625], ["O", "4a", 0.0866, 0.4746, 0.4319], ["O", "4a", 0.11, 0.3726, 0.7665], ["O", "4a", 0.1852, 0.0996, 0.8628], ["O", "4a", 0.258, 0.3022, 0.4922], ["O", "4a", 0.2562, 0.4878, 0.6132], ["O", "4a", 0.3078, 0.1086, 0.3633], ["O", "4a", 0.2988, 0.0104, 0.0553], ["O", "4a", 0.3461, 0.4087, 0.3174], ["O", "4a", 0.4059, 0.2158, 0.0831], ["O", "4a", 0.4771, 0.3482, 0.9251]], "relaxed_in": "r²SCAN+rVV10", "starting_structure": "a measured one from the Crystallography Open Database"}, "values": {"band_gap_eV": 2.7, "gap_type": "direct", "valence_top_at": "zone-boundary point k = (0, 1, 0)", "conduction_bottom_at": "zone-boundary point k = (0, 1, 0)", "least_direct_gap_eV": 2.7, "band_gap_with_spin_orbit_eV": 2.69}, "ground_state": {"method": "r²SCAN+rVV10", "program": "dft", "energy_above_hull_meV_per_atom": 396, "band_gap_eV": 1.76, "magnetic_order": "none"}, "notes_on_the_results": {"notes": ["The valence bands are as high at the zone-boundary point k = (0.5, 0.5, −0.5), to within 0.01 eV.", "The gap with spin–orbit coupling is HSE06's, less the 0.01 eV that the coupling takes from the gap in r²SCAN on this structure.", "The remaining notes are on the crystal's structure and ground state.", "Its volume ends 8% smaller than in the measured structure from which it began."]}, "run_times": {"this_property": ["HSE06 single point with band energies (64 atoms, 12 k-points, bands at 3 k-points): 91 s on 32 vCPUs (AMD EPYC).", "r²SCAN single point, 2 runs (64 atoms): 15 s (16 k-points) and 29 s (48 k-points) on 16 vCPUs (AMD EPYC).", "r²SCAN single point with band energies, 2 runs (64 atoms, 16 k-points): 40 s (bands at 37 k-points) and 59 s (bands at 40 k-points) on 16 vCPUs.", "r²SCAN+SOC single point with band energies (64 atoms, 16 k-points, with a search for the band edges over many further k-points): 5.7 min on 16 vCPUs (AMD EPYC).", "Together these used 3.0 vCPU-hours.", "Of these, the runs added for a study of the band edges with spin–orbit coupling (methods run: r²SCAN, r²SCAN+SOC) used 2.2 vCPU-hours.", "A calculation may also rest on runs that weren't added for it."]}}